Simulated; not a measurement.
{"formula": "Rb4K2Fe2O5", "space_group": "C2/m", "property": "band gap", "method": {"name": "HSE06, without phonons or spin–orbit coupling", "program": "dft", "known_error": "In our tests on 44 magnetic insulators of 3d metals, HSE06 missed the measured gap, mostly an edge of absorption, by 0.7 eV on average, and was usually too wide."}, "notes": ["Those differ slightly, which adds to the error of any difference between the runs, and can by itself fail a check.", "Whether the gap is direct is judged in the zone of the magnetic cell, which is twice as large as the crystal's primitive cell and folds its bands.", "Excitations within a partly filled d shell can absorb light far below this gap.", "The remaining notes are on the crystal's structure and ground state.", "r²SCAN+U can choose the wrong magnetic order, or give one to a crystal that really has none."], "structure": {"cell": {"a": 6.903, "b": 11.776, "c": 6.854, "beta": 90.56}, "sites": [["Rb", "4g", 0, 0.2421, 0], ["Rb", "4i", 0.3336, 0, 0.6815], ["K", "4h", 0, 0.2213, 0.5], ["Fe", "4i", 0.1978, 0, 0.195], ["O", "2a", 0, 0, 0], ["O", "8j", 0.2048, 0.3626, 0.712]], "relaxed_in": "r²SCAN+U (U = 2.5 eV on Fe)", "starting_structure": "a calculated one from the Open Quantum Materials Database"}, "values": {"band_gap_eV": 2.66, "gap_type": "indirect", "least_direct_gap_eV": 2.82, "sizes_of_the_largest_moments_within_atomic_spheres_μB": {"Fe": 3.26, "O": 0.14}}, "ground_state": {"method": "r²SCAN+U", "program": "dft", "energy_above_hull_meV_per_atom": 0, "band_gap_eV": 2.23, "magnetic_order": "antiferromagnetic"}, "run_times": {"this_property": ["HSE06 single point with band energies (26 atoms, 18 k-points, bands at 6 k-points, spin-polarised): 51 s on 32 vCPUs (AMD EPYC).", "PBEsol+U single point, 2 runs (26 atoms, 6 k-points, spin-polarised): 11 to 14 s each on 4 vCPUs (AMD EPYC).", "PBEsol+U search for the lowest filling of the orbitals (26 atoms, 6 k-points, spin-polarised, light settings): 11 s on 4 vCPUs (AMD EPYC).", "HSE06 single point with band energies (26 atoms, 18 k-points, bands at 6 k-points, spin-polarised): 6.3 min on 32 vCPUs (AMD EPYC).", "Together these used 3.9 vCPU-hours."]}}